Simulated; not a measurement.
{"formula": "C2H3AgN4", "space_group": "C2/c", "property": "Seebeck coefficient against doping and temperature", "of": {"carriers": "holes"}, "method": {"name": "Boltzmann equation at a constant relaxation time, on r²SCAN's bands with spin–orbit coupling and without rVV10", "program": "The DFT code and BoltzTraP2 26.3.1", "known_error": "In our only tests with gaps over 1 eV in r²SCAN, on three oxides and TiCoSb, whose gaps reach 2.2 eV, it fell short of all 14 measured coefficients, typically by a third."}, "notes": ["BoltzTraP2 interpolated the bands from 135 k-points that symmetry leaves distinct, and misses further points near the edges by about 1 meV.", "Each mass is that of one parabolic band with as many holes and the same conductivity or Seebeck coefficient.", "While one sign of carrier conducts, the coefficient depends on how the relaxation time changes with energy, and not on its length. The second set of values has scattering in proportion to the density of states, which in doped crystals missed measurements by more, nearly always falling short, and sometimes had the wrong sign.", "The highest power factor is sought among the dopings of 10¹⁷ to 10²¹ per cm³ that give the coefficient the carriers' own sign, and leave the Fermi level within 0.5 eV of the gap.", "Doping only moves the Fermi level in the static crystal's bands, which is crude at 10²¹ per cm³. Phonon drag and polarons are left out, and whether the crystal can be so doped or so heated isn't calculated.", "The remaining notes are on the crystal's structure and ground state.", "Another structure of this formula may hold other molecules, as an isomer does, and then isn't a form of the same compound.", "The gap in r²SCAN+rVV10 is typically 20 to 30% too narrow, by our tests."], "caution": "Some of these results are doubtful; see the notes after them.", "structure": {"cell": {"a": 9.463, "b": 11.384, "c": 7.483, "beta": 96.68}, "sites": [["Ag", "8f", 0.1222, 0.1191, 0.1268], ["C", "8f", 0.0681, 0.3727, 0.5467], ["C", "8f", 0.1227, 0.2594, 0.6218], ["N", "8f", 0.0737, 0.1545, 0.565], ["N", "8f", 0.1475, 0.0759, 0.6723], ["N", "8f", 0.2249, 0.246, 0.7596], ["N", "8f", 0.2376, 0.1299, 0.7894], ["H", "8f", 0.0404, 0.3871, 0.9216], ["H", "8f", 0.0633, 0.3726, 0.4004], ["H", "8f", 0.1356, 0.4451, 0.6007]], "relaxed_in": "r²SCAN+rVV10", "starting_structure": "a measured one from the Crystallography Open Database"}, "values": {"net_doping_per_cm3": [1e+18, 1e+19, 1e+20, 1e+21], "seebeck_coefficient_microvolt_per_K": {"300 K": [719, 520, 322, 123], "600 K": [762, 564, 365, 163], "900 K": [789, 591, 392, 192]}, "seebeck_coefficient_with_scattering_by_density_of_states_microvolt_per_K": {"300 K": [694, 496, 299, 105], "600 K": [745, 546, 348, 146], "900 K": [774, 576, 377, 177]}, "seebeck_coefficient_by_axis_microvolt_per_K": {"best conducting": {"300 K": [720, 522, 324, 122], "600 K": [756, 557, 358, 154], "900 K": [779, 581, 382, 180]}, "second": {"300 K": [713, 515, 316, 121], "600 K": [768, 570, 372, 173], "900 K": [800, 602, 404, 205]}, "third": {"300 K": [792, 593, 395, 197], "600 K": [831, 633, 434, 231], "900 K": [853, 654, 456, 255]}}, "conductivity_over_relaxation_time_1e18_per_ohm_m_s": {"300 K": [0.008, 0.08, 0.79, 6.9], "600 K": [0.0052, 0.052, 0.52, 4.5], "900 K": [0.0036, 0.036, 0.36, 3.2]}, "conductivity_over_relaxation_time_by_axis_1e18_per_ohm_m_s": {"best conducting": {"300 K": [0.015, 0.15, 1.5, 14], "600 K": [0.01, 0.1, 0.98, 8.5], "900 K": [0.0066, 0.066, 0.65, 5.8]}, "second": {"300 K": [0.0082, 0.081, 0.8, 6.8], "600 K": [0.0054, 0.054, 0.53, 4.7], "900 K": [0.0039, 0.039, 0.38, 3.5]}, "third": {"300 K": [0.00032, 0.0032, 0.032, 0.37], "600 K": [0.00038, 0.0038, 0.038, 0.39], "900 K": [0.00035, 0.0035, 0.035, 0.35]}}, "fermi_level_below_the_valence_band_top_eV": {"300 K": [-0.17, -0.11, -0.04, 0.03], "600 K": [-0.38, -0.26, -0.14, -0.01], "900 K": [-0.61, -0.43, -0.25, -0.06]}, "conductivity_mass_in_electron_masses": {"300 K": [3.5, 3.5, 3.6, 4.1], "600 K": [5.4, 5.4, 5.5, 6.2], "900 K": [7.8, 7.8, 7.9, 8.8]}, "seebeck_mass_in_electron_masses": {"300 K": [5.7, 5.7, 5.6, 4.7], "600 K": [4.0, 4.0, 3.9, 3.4], "900 K": [3.3, 3.3, 3.3, 3.0]}, "highest_power_factor_over_relaxation_time_1e10_W_per_m_K2_s": {"300 K": 13, "600 K": 13, "900 K": 12}, "doping_at_that_power_factor_per_cm3": {"300 K": 5e+20, "600 K": 7e+20, "900 K": 9e+20}, "seebeck_coefficient_at_that_power_factor_microvolt_per_K": {"300 K": 186, "600 K": 197, "900 K": 198}, "gap_of_these_bands_eV": 3.53}, "ground_state": {"method": "r²SCAN+rVV10", "program": "dft", "energy_above_hull_meV_per_atom": 287, "magnetic_order": "none"}, "notes_on_the_results": {"notes": ["The bands have a gap of 3.53 eV, against a gap of 3.57 eV without spin–orbit coupling.", "Within 0.3 eV of their top, the valence bands have maxima at the zone-boundary point k = (0, 1, 0) (one valley) and at a point near k = (0, 0.4, 0.5) (2 valleys, 0.29 eV lower). Here k is in the reciprocal axes of the conventional cell. Valleys with a barrier of under 15 meV between them count as one.", "The values without an axis are for grains of all orientations side by side. In so low a symmetry the axes are the conductivity's principal ones, which are found anew at each doping and temperature. It can conduct under 5% as well along the third as it does at best, so the coefficient there is of little use.", "The remaining notes are on the crystal's structure and ground state.", "The crystal's strongest bonds, judged by their lengths, formed layers before its relaxation, and now form a three-dimensional network.", "Another structure of this formula, in space group C2/c too but with its atoms arranged differently, lies 73 meV per atom below the crystal."]}, "run_times": {"this_property": ["r²SCAN single point (40 atoms, 3×3×3 k-mesh): 19 s on 4 vCPUs (AMD EPYC).", "r²SCAN single point (40 atoms, 96 k-points): 11 s on 16 vCPUs (AMD EPYC).", "r²SCAN single point with band energies, 2 runs (40 atoms, 3×3×3 k-mesh): 12 s (bands at 74 k-points) and 13 s (bands at 31 k-points) on 16 vCPUs (AMD EPYC).", "r²SCAN+SOC single point with band energies, 2 runs (40 atoms, 3×3×3 k-mesh): 22 s (bands at 33 k-points) and 1.9 min (bands at 138 k-points) on 16 vCPUs.", "BoltzTraP2, band interpolation and Boltzmann transport (40 atoms, 20 bands, 135 irreducible k-points): 5 s on 4 vCPUs (AMD EPYC).", "BoltzTraP2, band interpolation and search for valleys (40 atoms, 20 bands, 135 irreducible k-points): 3 s on 4 vCPUs (AMD EPYC).", "Together these used 48 vCPU-minutes."]}}